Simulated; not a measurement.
{"formula": "ScHf2Zr5", "space_group": "I4/mmm", "property": "electric field gradients and quadrupole couplings", "method": {"name": "r²SCAN", "program": "dft", "known_error": "In our tests on 74 crystals, 83 quadrupole couplings of various elements lay typically 10% from the measured ones, and within 25% four times in five, though small ones can be far off."}, "notes": ["The gradients are for atoms at rest. Vzz is the tensor's principal value of largest size. A coupling is the size of eQVzz/h, for the isotope's tabulated quadrupole moment Q (Stone, IAEA, INDC(NDS)-0833, 2021). A site's number counts its element's sites in the structure's order.", "Spin–orbit coupling is left out, which can move the gradients at and beside Hf. In our tests it moved some heavy elements' by next to nothing, and Bi's in Bi₂Se₃ by over half."], "caution": "Some of these results are doubtful; see the notes after them.", "values": {"sites": {"Sc": {"Vzz_1e21_V_per_m2": 0.64, "asymmetry": 0.0, "Vzz_axis": "along c", "isotope": "45Sc", "quadrupole_coupling_size_MHz": 3.42, "highest_NQR_line_MHz": 0.734}, "Hf": {"Vzz_1e21_V_per_m2": -4.55, "asymmetry": 0.79, "isotope": "177Hf", "quadrupole_coupling_size_MHz": 371, "highest_NQR_line_MHz": 74.1}, "Zr1": {"Vzz_1e21_V_per_m2": 1.95, "asymmetry": 0.0, "isotope": "91Zr", "quadrupole_coupling_size_MHz": 8.32, "highest_NQR_line_MHz": 2.5}, "Zr2": {"Vzz_1e21_V_per_m2": 2.52, "asymmetry": 0.29, "isotope": "91Zr", "quadrupole_coupling_size_MHz": 10.7, "highest_NQR_line_MHz": 3.17}}}, "structure": {"cell": {"a": 6.412, "c": 8.998}, "sites": [["Sc", "2a", 0, 0, 0], ["Hf", "4c", 0, 0.5, 0], ["Zr", "2b", 0, 0, 0.5], ["Zr", "8f", 0.25, 0.25, 0.25]], "relaxed_in": "r²SCAN", "starting_structure": "a calculated one from the Alexandria database"}, "ground_state": {"method": "r²SCAN", "program": "dft", "energy_above_hull_meV_per_atom": 106, "magnetic_order": "none"}, "notes_on_the_results": {"notes": ["At Hf, Zr1 and Zr2, a coarser mesh of k-points may change the gradient by up to a quarter, or by 0.04 × 10²¹ V/m² where it is small."]}, "run_times": {"this_property": ["r²SCAN single point with electric field gradients (8 atoms, 13×13×13 k-mesh): 13 s on 16 vCPUs (AMD EPYC).", "r²SCAN single point with electric field gradients (8 atoms, 10×10×10 k-mesh): 20 s on 4 vCPUs (AMD EPYC).", "Together these used 4.8 vCPU-minutes."]}}